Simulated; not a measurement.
{"formula": "Sc7Rh2Te2", "space_group": "Imm2", "property": "optical response and colour of a metal", "method": {"name": "r²SCAN", "program": "dft", "known_error": "In our tests on 21 metals, its reflectance near 633 nm missed the measured one by 4 percentage points in the median, but by 19 to 28 in copper, TiN and AuAl₂, and in an earlier test by 38 in VN."}, "notes": ["The spectrum is that of independent particles, without local fields or spin–orbit coupling. The free electrons' damping isn't calculated, but taken as 0.1 eV. The transitions between bands are smeared by 0.1 eV, and their lifetimes, which would smooth peaks and dips, are left out.", "A reflectance is a flat surface's at normal incidence, and the colour is that of its mirror reflection in daylight. They and ε are means over polarisations. The film is free-standing and has that mean ε, and the sunlight is AM1.5G. The sphere is far smaller than the wavelength, and a value for a range is a mean over photon energy. The dip is the lowest clear local minimum from 390 to 750 nm, and its place is only rough.", "The lowest plasmon is taken as the first energy at which ε₁ rises through zero with an ε₂ under 2, or under 5 if that zero is sharp. The strongest peak of energy loss can lie far higher. Over 8 eV ε₁ often grazes zero, so the plasmon can be many eV wide, and another zero could have counted. Its energy hasn't been tested against measurement."], "values": {"unscreened_plasma_energy_of_free_electrons_eV": 1.51, "least_unscreened_plasma_energy_over_polarisations_eV": 0.97, "polarisation_of_plasmon_and_onset": "along a", "lowest_plasmon_eV": 14.73, "interband_onset_eV": null, "reflectance_percent": {"450 nm": 39, "550 nm": 38, "633 nm": 45, "650 nm": 45}, "permittivity_at_633_nm": {"ε1": 1.1, "ε2": 12}, "dip_in_reflectance": {"wavelength_nm": 500, "reflectance_percent": 36}, "interband_ε2": {"0.5 eV": 51, "0.75 eV": 40, "1 eV": 33, "1.25 eV": 25, "1.5 eV": 17, "2 eV": 12, "3 eV": 12, "5 eV": 7.3}, "colour_CIELAB": {"L*": 69, "a*": 6, "b*": 1, "C*": 6}, "sunlight_absorbed_by_an_opaque_piece_percent": 51, "daylight_through_a_10_nm_film_percent": 40, "width_of_hyperbolic_range_eV": 0.0, "absorption_of_a_small_sphere_in_water_um2_per_um3": {"400 to 700 nm": 16, "700 to 1350 nm": 6.7}, "mean_interband_ε2_from_800_to_2500_nm": 32}, "structure": {"cell": {"a": 3.734, "b": 14.591, "c": 8.899}, "sites": [["Sc", "2a", 0, 0, 0], ["Sc", "4d", 0, 0.132, 0.414], ["Sc", "4d", 0, 0.3154, 0.629], ["Sc", "4d", 0, 0.3534, 0.2667], ["Rh", "4d", 0, 0.2366, 0.9375], ["Te", "2a", 0, 0, 0.6633], ["Te", "2b", 0, 0.5, 0.7628]], "relaxed_in": "r²SCAN", "starting_structure": "a calculated one from the Alexandria database"}, "ground_state": {"method": "r²SCAN", "program": "dft", "energy_above_hull_meV_per_atom": 4, "magnetic_order": "none"}, "notes_on_the_results": {"notes": ["The free electrons' plasma energy is 1.51 eV (2.1 along a, 1.0 along b and 1.2 along c). The plasmon is given for light polarised along a, where the crystal conducts best. That polarisation's ε₁ first rises through zero at 0.37 eV, but with an ε₂ of 64 that is too damped to count as a plasmon. The lowest zero that is sharp, or has little loss, is the plasmon at 14.73 eV.", "Up to 8 eV, the mean ε₂ of the transitions between bands has a local peak of 15 at 3.4 eV. For light polarised along a, the ε₂ of the transitions between bands is already over 1 at 0.3 eV, the lowest energy that is looked at, so no onset is given. A clear window, in which it stays under 1 just above the plasmon, is looked for only where the plasmon lies under 5 eV.", "At 633 nm, by axis, ε is −0.16 + 12i along a, 4.2 + 13i along b and −0.74 + 12i along c. Depending on the polarisation, it reflects 45% along a, 42% along b and 47% along c, a contrast of 5 points.", "The absorption of a small sphere of it in water has no strong, clear peak between 0.5 and 5 eV, but rises to 62 μm² per μm³ by 5 eV. The sphere's plasmon needs ε₁ near −3.5 and a small ε₂.", "From 0.90 eV to 2.05 eV, ε₁ is negative for one polarisation and positive for another, and that is the widest of several such stretches. But to count as hyperbolic it has to be larger in size than ε₂ in both, and no such range is 0.05 eV wide. Within that stretch it comes nearest at 1.66 eV, where ε is −3.7 + 14i along a, 3.9 + 14i along b and −0.35 + 18i along c."]}, "run_times": {"this_property": ["r²SCAN single point with independent-particle optics (11 atoms, 288 k-points, 114 empty bands, k·p interpolation between the k-points): 55 min on 4 vCPUs (AMD EPYC)."]}}